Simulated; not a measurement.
{"formula": "Sr2NF", "space_group": "Fd-3m", "property": "vacancy", "of": {"defect": "F vacancy", "charge": 0}, "method": {"name": "r²SCAN supercell, relaxed in a fixed cell", "program": "dft", "known_error": "In 25 pure metals the vacancy's energy was 0.3 eV from the measured one on average and up to 1.1 eV off, and five vacancies other than O's in compounds with a gap were 0.2 to 1.1 eV too low; no alloy or metallic compound was checked, and of magnetic compounds only two oxides, whose O vacancies were 0.3 and 0.9 eV too high."}, "notes": ["It is in a supercell of 64 atoms that repeats every 10.6 Å.", "In the compound the chemical potential of F is at most its element's, and wherever it is lower, the vacancy costs less by as much.", "Only the neutral defect was calculated, though in a crystal with a gap a charged one may cost less.", "The remaining notes are on the crystal's structure and ground state.", "The gap in r²SCAN is typically 20 to 30% too narrow, by our tests."], "values": {"formation_energy_with_its_atom_put_in_its_element_eV": 6.48, "the_same_with_no_atom_moved_eV": 6.54, "element_as": "F₂ molecules", "change_of_net_moment_muB": 1.0}, "structure": {"origin_choice": 2, "cell": {"a": 10.644}, "sites": [["Sr", "32e", 0.2411, 0.2411, 0.2411], ["N", "16c", 0, 0, 0], ["F", "16d", 0.5, 0.5, 0.5]], "relaxed_in": "r²SCAN", "starting_structure": "a calculated one from the Open Quantum Materials Database"}, "ground_state": {"method": "r²SCAN", "program": "dft", "energy_above_hull_meV_per_atom": 0, "magnetic_order": "none"}, "notes_on_the_results": {"notes": ["Relaxing moves the nearest atoms: 6 Sr by 0.04 Å outwards.", "The crystal's gap in r²SCAN is 1.75 eV, and the vacancy leaves 1.0 electrons in it, about 0.5 eV above the valence band (from 0.1 to 0.7 eV in this cell).", "A learned potential (PET-OMat) gave DFT its first guess, and found no other low minimum by pushing the atoms around this vacancy."]}, "run_times": {"this_property": ["The learned potential PET-OMat, relaxations of a supercell with a vacancy (63 atoms, 1 defect position): 32 s on 16 vCPUs (Intel Xeon).", "r²SCAN relaxation in a fixed cell, 3 runs (4 k-points, 4 steps): from 10 s (63 atoms) to 23 s (63 atoms, spin-polarised) on 16 vCPUs (AMD EPYC), summing to 43 s.", "r²SCAN single point, 5 runs: from 6 s (16 atoms, 16 k-points) to 34 s (63 atoms, 4 k-points, spin-polarised) on 4 vCPUs (AMD EPYC), summing to 1.9 min.", "r²SCAN single point (63 atoms, 3×3×3 k-mesh, spin-polarised): 28 s on 16 vCPUs (AMD EPYC).", "Together these used 35 vCPU-minutes.", "Its runs, timed or not, include those on the perfect crystal, but not any shared ones behind its element's energy."]}}